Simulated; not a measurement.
{"formula": "Ca2Sb2O7", "space_group": "Imma", "property": "surface energy and band edges", "of": {"face": "(1 0 1)", "terminations": ["half a plane of O, with 2 O at 0.44 Å and CaSb3 at 1.20 Å beneath it as cut", "half a plane of O, with 2 O at 0.23 Å and O at 0.62 Å beneath it as cut"]}, "method": {"name": "r²SCAN on a slab", "program": "dft"}, "notes": ["The cut leaves half of one plane on each side, and a face that ends in a whole plane can have very different values.", "The cut breaks 16.8 Ca–O (2.24 to 2.72 Å) and 7.5 Sb–O (1.96 to 2.00 Å) bonds per nm², for the two new faces together.", "The slab's two sides differ, so its energy and stress are their means, and any pair of numbers is in the order of the terminations.", "The slab is bare and stoichiometric. A learned potential (PET-OMat) chose its cut.", "The values leave out spin–orbit coupling.", "The remaining notes are on the crystal's structure and ground state.", "The gap in r²SCAN is typically 20 to 30% too narrow, by our tests."], "caution": "Some of these results are doubtful; see the notes after them.", "structure": {"cell": {"a": 7.314, "b": 10.228, "c": 7.479}, "sites": [["Ca", "4a", 0, 0, 0], ["Ca", "4c", 0.25, 0.25, 0.25], ["Sb", "4b", 0, 0, 0.5], ["Sb", "4d", 0.25, 0.25, 0.75], ["O", "4e", 0, 0.25, 0.8472], ["O", "8h", 0, 0.0938, 0.2713], ["O", "16j", 0.2086, 0.1182, 0.5634]], "relaxed_in": "r²SCAN", "starting_structure": "a calculated one from the Materials Project", "slab": {"atoms": 132, "thickness_A": 15.7, "surface_cell": {"a": 10.23, "b": 10.46, "gamma": 90.0}}}, "values": {"mean_surface_energy_J_per_m2": null, "ionisation_energy_eV": null, "electron_affinity_eV": null}, "ground_state": {"method": "r²SCAN", "program": "dft", "energy_above_hull_meV_per_atom": 0, "magnetic_order": "none"}, "notes_on_the_results": {"notes": ["As cut, the slab has an electric field inside, from a polar cut or from charge that passes between its sides, and it wasn't relaxed. Another termination of this face needn't have one. Such a field tilts a slab's levels, and makes its energy depend on its thickness. So its figures are unreliable, and none is given as a value.", "The remaining notes are on the crystal's structure and ground state.", "Only estimates put some other structures of this formula higher, so one may still be lower. They rest partly on a stored DFT result in the DFT code's r²SCAN+rVV10, shifted by a fit to the scale of the DFT code's r²SCAN, and partly on structures that a learned potential relaxed, and DFT didn't."], "on_the_method": {"known_error": "None applies, since it gives no value."}}, "run_times": {"this_property": ["The learned potential PET-OMat, first guess at the structure, which DFT may not use (22 atoms): 12 s on 4 vCPUs (AMD EPYC).", "The learned potential PET-OMat, screening and relaxations of candidate slabs, 4 runs (at most 128 atoms): from 2.4 min (1 face) to 6.3 min (12 faces) on 16 vCPUs, summing to 15 min.", "r²SCAN single point, 26 runs: from 11 s (44 atoms, 24 k-points) to 10 min (132 atoms, 40 k-points, cell with vacuum) on 16 vCPUs (AMD EPYC), summing to 58 min.", "r²SCAN single point, 4 runs: from 13 s (22 atoms, 36 k-points) to 30 s (44 atoms, 20 k-points) on 4 vCPUs (AMD EPYC), summing to 77 s.", "r²SCAN single point, 3 runs: from 19 s (22 atoms, 108 k-points) to 1.8 min (22 atoms, 704 k-points) on 4 vCPUs, summing to 3.2 min.", "r²SCAN single point (88 atoms, 6 k-points, cell with vacuum): 39 s on 16 vCPUs (AMD EPYC).", "r²SCAN relaxation in a fixed cell (88 atoms, 6 k-points, cell with vacuum, 7 steps): 6 s on one H100 GPU.", "r²SCAN relaxation in a fixed cell, 5 runs (cell with vacuum): from 50 s (66 atoms, 6 k-points, 9 steps) to 3.1 min (132 atoms, 6 k-points, 9 steps) on 16 vCPUs (AMD EPYC), summing to 8.8 min.", "r²SCAN single point with band energies (132 atoms, 6 k-points, bands at 17 k-points, cell with vacuum): 4.2 min on 16 vCPUs (AMD EPYC).", "r²SCAN single point with band energies, 2 runs (22 atoms, bands at 1 k-point): 9 s (3×3×3 k-mesh) and 12 s (45 k-points) on 4 vCPUs (AMD EPYC).", "HSE06 single point with band energies (22 atoms, 45 k-points, bands at 2 k-points): 33 s on 16 vCPUs (AMD EPYC).", "HSE06 single point, 2 runs (cell with vacuum): 85 s (88 atoms, 2 k-points) and 2.9 min (66 atoms, 6 k-points) on 16 vCPUs (AMD EPYC).", "Together these used 25 vCPU-hours and 6 s of an H100.", "These runs were for 8 cuts of its faces together."]}}